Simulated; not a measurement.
{"fragment": "SiHF", "formula": "SiHF", "face": "W(110)", "about": "Part of a network of reactions for the thermal atomic layer deposition of W on itself. The slab was cut from the crystal at rev-vdW-DF2's lattice (a = 3.172 Å), and is 6.7 Å thick, with its lowest 50% of atoms held. In rev-vdW-DF2's tests of this slab with Cl, CO and an adatom, a finer k-mesh than the energies' moved an energy of adsorption by up to 0.04 eV (2.1%), a wider cell (where the site was the same) by 0.010 eV (0.5%), and more held layers by 0.02 eV (0.8%), where the percentages are of those energies' mean size.", "method": "Plane-wave PAW DFT. rev-vdW-DF2 made the structures and vibrations, from starts that learned potentials proposed, and r²SCAN+rVV10, optB88-vdW and RPBE are single points on those structures. optB88-vdW is close kin to rev-vdW-DF2, so their agreement shows little, and RPBE has no dispersion, so it binds large fragments too weakly. A star marks what is adsorbed. Each fragment is alone in its cell on a clean face, where a film that grows is crowded and rough. Energies are electronic, with no zero-point energy unless they say so. The slab is W64, with its lowest 32 atoms held, in a cell of 1.14 nm² by 22.5 Å, with a dipole correction. Its k-mesh is 3×3 for structures and 3×3 for energies, which are extrapolated from a Gaussian smearing of 0.2 eV. Each energy had a search for lower electronic states. rev-vdW-DF2's also tested for a magnet, and the other methods have spin only where it found one. Free molecules and solids were relaxed in rev-vdW-DF2 too, in cells and meshes of their own, and each method has one cutoff for them and the slab. Atoms count as bonded within 1.22 times the sum of their covalent radii plus 0.1 Å, and hollows of different stacking aren't told apart. Wavenumbers are with the slab held still, so by the reduced mass the stretch of a bond to one of its atoms is too low, by up to about half where that atom is much the lighter.", "search": "The learned potential PET-MAD relaxed 40 starts, which were made by docking it at random sites. It then tried 16 changes to the lowest. Another learned potential relaxed 96 more starts. DFT relaxed 1 of the proposed structures.", "known_errors": ["Against 9 binding energies of H, O and small molecules on Ru, Rh and Ir, derived from measurements, the mean absolute error was 0.33 eV (29% of the mean size) in rev-vdW-DF2, 0.49 (43%) in r²SCAN+rVV10, 0.33 (29%) in optB88-vdW and 0.29 (25%) in RPBE. In rev-vdW-DF2, all of them were too strong. RPBE's error is mostly that of NH₃ and two alkanes, which it binds too weakly or not at all. In rev-vdW-DF2, 7 differences between them of over 0.2 eV (0.61 on average) were 25% off, and 100% had the right sign. So rev-vdW-DF2 missed our pass mark (0.2 eV and 25%, with differences under 50% off and 85% right in sign). Trends between faces are barely tested. No measured case had a halogen, a precursor or a large ligand, or was on Mo or a compound.", "A random 75 early fragments were searched again, about three times as hard and from another seed. In rev-vdW-DF2 that found a state over 0.1 eV lower (3% of a mean formation energy) in 6 of them, by at most 0.8 eV. The larger ones among them had had about 50 to 65 starts on PET-MAD, where later ones have 112."], "first_starts_that_became_something_else_on_PET-MAD": {"SiF* + H*": 4, "SiH* + F*": 3, "F* + H* + Si*": 1}, "formation_energy_eV": {"reaction": "HF(g) + SiH4(g) → SiHF* + 2 H2(g)", "rev-vdW-DF2": -3.06, "r²SCAN+rVV10": -3.42, "optB88-vdW": -2.95, "RPBE": -2.58, "range": "0.84 eV, 28% of their mean size (0.47 eV without RPBE)", "signs": "agree"}, "in_rev-vdW-DF2": {"bonded": "Si to 4 W; H to 1 W", "bonds_to_the_slab_Å": {"Si2–W(s)": [2.45, 2.47, 2.79, 2.96], "H3–W(s)": [1.83]}, "own_bonds_Å": {"F1–Si2": 1.61, "Si2–H3": 1.74}, "bader_charge_e": -0.46, "bader_charges_e": {"F1": -0.85, "Si2": 0.9, "H3": -0.5}, "work_function_eV": {"clean": 5.02, "with_it": 5.23}, "d_band_centre_of_the_bonded_atoms_when_clean_eV": 0.0, "largest_move_of_a_slab_atom_Å": 0.07, "wavenumbers_cm-1": "50 127 145 249 295 324 857 987 1607", "structure_Å": "F1 0.00 0.00 3.47; Si2 -0.02 -0.02 1.86; H3 -1.23 -1.27 1.86; W(s) 1.71 -1.27 0.06; W(s) 0.82 1.36 0.02; W(s) -1.07 -1.33 0.04; W(s) -1.94 1.32 0.05"}, "run_times": ["a search for a fragment's poses with the learned potential PET-MAD (67 atoms): 141 s on 16 vCPUs (Intel Xeon).", "relaxations with a learned potential, and not DFT (67 atoms): 14 s on one shared H100.", "rev-vdW-DF2 relaxation of a slab, 2 runs (64 to 67 atoms): 78 to 125 s each on 16 vCPUs (AMD EPYC, Intel Xeon).", "rev-vdW-DF2 single point on a slab, with a search for lower electronic states, 3 runs (64 to 67 atoms): 35 to 337 s each on 16 vCPUs (AMD EPYC).", "r²SCAN+rVV10 single point on a slab, with a search for lower electronic states, 2 runs (64 to 67 atoms): 150 to 196 s each on 16 vCPUs (AMD EPYC, Intel Xeon).", "optB88-vdW single point on a slab, with a search for lower electronic states, 2 runs (64 to 67 atoms): 75 to 102 s each on 16 vCPUs (AMD EPYC, Intel Xeon).", "RPBE single point on a slab, with a search for lower electronic states, 2 runs (64 to 67 atoms): 36 s each on 16 vCPUs (AMD EPYC).", "rev-vdW-DF2 force constants of an adsorbate by finite differences in the DFT code (67 atoms): 954 s on 16 vCPUs (Intel Xeon)."]}